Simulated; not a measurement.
{"formula": "FePS", "space_group": "Pmn2_1", "property": "lattice thermal conductivity", "of": {"temperature_K": 600}, "method": {"name": "the phonons' Boltzmann equation with three-phonon, four-phonon and isotope scattering but none by electrons or spins, and wave-like tunnelling between branches, on forces from r²SCAN", "program": "The DFT code, phono3py 4.13 and FourPhonon 1.3, with our own scripts for the force constants", "known_error": "In our test on six metals, against the lattice's part in published calculations that have the electrons' scattering, three came within 15% and three were about 2 to 4 times too high, and four carbides and nitrides that we checked for their high values were 4 to 9 times too high."}, "notes": ["The conductivity is a mean over directions, for the perfect lattice as it is at 0 K, whether or not that survives to this temperature.", "The force constants were fitted to the forces in 118 randomly displaced supercells, without the long-range forces of Born charges, which need a gap.", "The forces are those of the antiferromagnetic state that was calculated, at 0 K. Heat that the spins carry is left out, and so is their scattering of phonons. That scattering would lower the lattice's part, above all where the spins are disordered.", "In r²SCAN the crystal has no gap, or one of under 0.1 eV. Heat that electrons carry, which is most of a good metal's, is left out, and so is their scattering of phonons. In our test, InAs, InSb and black phosphorus, whose calculated gaps are under 0.1 eV, came within 13% of their measured conductivities. Cu, TiC and θ-TaN came within 15% of the lattice's part in published calculations that have that scattering, but W was 4 times as high. Al was about 2 to 3.5 times as high as published even without it. TiN, HfN, TaC and NbC, which were checked for their high values, were 4 to 9 times as high as published lattice parts.", "The strongest bonds set the cubic forces' share, which says little of a loosely held atom.", "The carriers' medians are weighted by the heat that each mode carries, and that of the free path needn't be the product of the other two. These medians follow whichever modes still carry the heat, so more scattering can raise them.", "Branches are counted from the lowest at each wavevector.", "The phonons' mesh has 2,431 wavevectors, and a listed mode's share of the heat is that of all its equivalent wavevectors together. The modes nearest Γ also stand for the longer waves that the mesh misses, so their shares, and those of the lowest frequencies, depend on the mesh.", "Tunnelling between branches is in the conductivity, and is left out of the shares of the heat and of the medians.", "The grains' walls are taken to scatter every phonon. The values by axis within one grain include tunnelling.", "The crystal is taken as perfectly ordered, and any mixing of its elements on one kind of site, as in a solid solution, would usually lower the conductivity, and greatly if their masses differ widely.", "The heat capacity and the diffusivity too are the vibrations' alone.", "The supercells' electrons are smeared by 0.2 eV, which weakens any anomaly that comes from the Fermi surface.", "Wavevectors q are in the reciprocal axes of the conventional cell.", "The remaining notes are on the crystal's structure and ground state.", "r²SCAN can give a metal moments that are too large, or that the real one lacks, and can choose the wrong order."], "structure": {"cell": {"a": 3.138, "b": 5.537, "c": 4.639}, "sites": [["Fe", "2a", 0, 0.2495, 0], ["P", "2a", 0, 0.6191, 0.1867], ["S", "2a", 0, 0.8722, 0.8239]], "relaxed_in": "r²SCAN", "starting_structure": "a calculated one from the Open Quantum Materials Database"}, "values": {"conductivity_W_per_m_K": 20, "conductivity_by_axis_W_per_m_K": {"a": 18, "b": 22, "c": 20}, "isotopically_pure_conductivity_W_per_m_K": 20, "conductivity_in_100_nm_grains_W_per_m_K": 15, "conductivity_by_axis_within_one_100_nm_grain_W_per_m_K": {"a": 14, "b": 16, "c": 14}, "frequency_below_which_heat_is_carried_in_100_nm_grains_cm-1": {"50%": 179, "90%": 295}, "percent_of_heat_by_the_lowest_three_branches_in_100_nm_grains": 67, "lattice_thermal_diffusivity_mm2_per_s": 6.7, "isochoric_heat_capacity_MJ_per_m3_K": 2.93, "heat_carriers": {"median_free_path_nm": 21, "median_speed_km_per_s": 3.9, "median_lifetime_ps": 5.7, "percent_of_heat_capacity_that_carries_half_the_heat": 5.0}, "frequency_below_which_heat_is_carried_cm-1": {"50%": 164, "90%": 283}, "percent_of_heat_by_frequency_cm-1": {"0 to 50": 9, "50 to 100": 16, "100 to 150": 18, "150 to 200": 25, "200 to 250": 15, "250 to 300": 10, "300 to 350": 5, "over 350": 1}, "percent_of_heat_by_branch": {"1": 27, "2": 22, "3": 23, "4": 8, "5": 6, "6": 3, "7 to 18": 10}, "modes_that_carry_the_most_heat": [{"branch": 3, "at": "q = (0, 0, 1/13)", "equivalent_wavevectors": 2, "frequency_cm-1": 46, "speed_km_per_s": 8.3, "lifetime_ps": 46, "percent_of_heat": 1.2}, {"branch": 3, "at": "q = (0, 1/11, 1/13)", "equivalent_wavevectors": 4, "frequency_cm-1": 68, "speed_km_per_s": 8.6, "lifetime_ps": 21, "percent_of_heat": 1.1}, {"branch": 1, "at": "q = (1/17, 0, 1/13)", "equivalent_wavevectors": 4, "frequency_cm-1": 30, "speed_km_per_s": 3.6, "lifetime_ps": 120, "percent_of_heat": 1.0}, {"branch": 1, "at": "q = (1/17, 1/11, 1/13)", "equivalent_wavevectors": 8, "frequency_cm-1": 40, "speed_km_per_s": 4.2, "lifetime_ps": 44, "percent_of_heat": 1.0}, {"branch": 3, "at": "q = (1/17, 1/11, 0)", "equivalent_wavevectors": 4, "frequency_cm-1": 63, "speed_km_per_s": 8.0, "lifetime_ps": 18, "percent_of_heat": 0.8}, {"branch": 1, "at": "q = (0, 1/11, 0)", "equivalent_wavevectors": 2, "frequency_cm-1": 25, "speed_km_per_s": 4.7, "lifetime_ps": 100, "percent_of_heat": 0.8}, {"branch": 3, "at": "q = (0, 1/11, 0)", "equivalent_wavevectors": 2, "frequency_cm-1": 50, "speed_km_per_s": 9.1, "lifetime_ps": 26, "percent_of_heat": 0.8}, {"branch": 2, "at": "q = (0, 1/11, 1/13)", "equivalent_wavevectors": 4, "frequency_cm-1": 44, "speed_km_per_s": 5.6, "lifetime_ps": 37, "percent_of_heat": 0.8}], "heat_capacity_weighted_anharmonic_linewidth_percent_of_frequency": 0.57, "cubic_forces_at_classical_thermal_displacements_percent_of_harmonic": 16, "four_phonon_percent_of_heat_carrying_phonons_scattering": 13, "tunnelling_percent_of_conductivity": 1}, "ground_state": {"method": "r²SCAN", "program": "dft", "energy_above_hull_meV_per_atom": 20, "magnetic_order": "antiferromagnetic"}, "notes_on_the_results": {"notes": ["The conductivity would be 22% higher without four-phonon scattering, and unchanged in the relaxation-time approximation.", "Our own correction for the longest sound waves, which phono3py's mesh samples poorly, gives 5% of the conductivity.", "By the fitted force constants, the lowest optical mode at Γ is 230 cm⁻¹, moving the atoms mostly along a, with 56% of its kinetic energy on Fe, 23% on S and 21% on P; and the lowest mode of the waves that double the cell, at q = (0, 1/2, 0), is 133 cm⁻¹, moving the atoms mostly along a, with 50% of its kinetic energy on Fe and 40% on P. A mode can be low because its atoms are heavy, so these shares needn't show which atom is held most loosely.", "A separate calculation of its harmonic spectrum, by frozen waves, found no imaginary mode at its own wavevectors.", "The remaining notes are on the crystal's structure and ground state.", "The crystal lies 20 meV per atom above another structure of this formula, one from our own calculations in space group P2_1/c."]}, "run_times": {"this_property": ["Drawing of randomly displaced supercells: 2 s on 4 vCPUs (AMD EPYC).", "r²SCAN single point, 122 runs (spin-polarised): from 25 s (36 atoms, 48 k-points) to 4.3 min (60 atoms, 60 k-points) on 16 vCPUs (Intel Xeon), summing to 3.2 h.", "phono3py and FourPhonon, phonon Boltzmann transport with three-phonon scattering and randomly sampled four-phonon processes, after a fit of force constants to given forces (6 atoms, 2,431 three-phonon q-points): 6.3 min on 16 vCPUs (AMD EPYC).", "Together these used 53 vCPU-hours."]}}